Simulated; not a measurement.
{"formula": "Zr4Rh2N", "space_group": "Fd-3m", "property": "plasma frequency and Fermi velocity", "method": {"name": "r²SCAN", "program": "The DFT code and BoltzTraP2 26.3.1", "known_error": "In our tests on 28 metals, its plasma frequencies missed the measured ones by 13% in the median and were mostly too high, most of all in the magnets Fe and FeSn, at 1.7 and 2.6 times the measured."}, "notes": ["BoltzTraP2 interpolated the bands from 752 irreducible k-points. The sums over the Fermi surface are at 300 K, without spin–orbit coupling. The plasma frequency is Drude's, unscreened. All electrons are taken to have one mean free path λ, which isn't calculated. Correlations that make electrons heavier are left out."], "structure": {"origin_choice": 2, "cell": {"a": 12.393}, "sites": [["Zr", "16c", 0, 0, 0], ["Zr", "48f", 0.4421, 0.125, 0.125], ["Rh", "32e", 0.2163, 0.2163, 0.2163], ["N", "16d", 0.5, 0.5, 0.5]], "relaxed_in": "r²SCAN", "starting_structure": "a calculated one from the Materials Project"}, "values": {"plasma_frequency_eV": 1.95, "rms_fermi_velocity_1e5_m_per_s": 1.55, "resistivity_times_mean_free_path_1e-16_ohm_m2": 22.4}, "ground_state": {"method": "r²SCAN", "program": "dft", "energy_above_hull_meV_per_atom": 0, "magnetic_order": "none"}, "notes_on_the_results": {"notes": ["On their own k-mesh, these sums have 1.03 states per eV and atom at the Fermi level."]}, "run_times": {"this_property": ["r²SCAN single point with band energies, 12 runs (28 atoms, 5×5×5 k-mesh): from 15 s (bands at 22 k-points) to 95 s (bands at 320 k-points) on 16 vCPUs (AMD EPYC), summing to 12 min.", "BoltzTraP2, band interpolation and Boltzmann transport, 6 runs (28 atoms): from 5 s (11 bands, 16 irreducible k-points) to 22 s (12 bands, 752 irreducible k-points) on 4 vCPUs (Intel Xeon), summing to 49 s.", "Together these used 3.2 vCPU-hours."]}}